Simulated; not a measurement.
{"formula": "Hf4BiAsP2", "space_group": "P-6m2", "property": "plasma frequency and Fermi velocity", "method": {"name": "r²SCAN", "program": "The DFT code and BoltzTraP2 26.3.1", "known_error": "In our tests on 28 metals, its plasma frequencies missed the measured ones by 13% in the median and were mostly too high, most of all in the magnets Fe and FeSn, at 1.7 and 2.6 times the measured."}, "notes": ["BoltzTraP2 interpolated the bands from 684 irreducible k-points. The sums over the Fermi surface are at 300 K, without spin–orbit coupling. The plasma frequency is Drude's, unscreened. All electrons are taken to have one mean free path λ, which isn't calculated. Correlations that make electrons heavier are left out."], "structure": {"cell": {"a": 3.767, "c": 12.985}, "sites": [["Hf", "2g", 0, 0, 0.3678], ["Hf", "2h", "1/3", "2/3", 0.1584], ["Bi", "1a", 0, 0, 0], ["As", "1d", "1/3", "2/3", 0.5], ["P", "2i", "2/3", "1/3", 0.2612]], "relaxed_in": "r²SCAN", "starting_structure": "a calculated one from the Open Quantum Materials Database"}, "values": {"plasma_frequency_eV": 2.47, "rms_fermi_velocity_1e5_m_per_s": 4.67, "resistivity_times_mean_free_path_1e-16_ohm_m2": 41.5, "lowest_plasma_frequency_eV": 1.88, "highest_plasma_frequency_eV": 2.72, "resistivity_times_mean_free_path_along_best_axis_1e-16_ohm_m2": 34.9, "resistivity_times_mean_free_path_along_worst_axis_1e-16_ohm_m2": 66.6}, "ground_state": {"method": "r²SCAN", "program": "dft", "energy_above_hull_meV_per_atom": 6, "magnetic_order": "none"}, "notes_on_the_results": {"notes": ["The plasma frequency is 2.72 eV in the ab plane and 1.88 along c, with a root mean square of 2.47. On their own k-mesh, these sums have 0.21 states per eV and atom at the Fermi level.", "The resistivity times λ is 34.9 × 10⁻¹⁶ Ω m² in the ab plane and 66.6 along c, with a harmonic mean of 41.5."]}, "run_times": {"this_property": ["r²SCAN single point with band energies, 2 runs (8 atoms, 363 k-points): 24 s (bands at 57 k-points) and 32 s (bands at 99 k-points) on 4 vCPUs (AMD EPYC).", "r²SCAN single point with band energies, 5 runs (8 atoms, 363 k-points): from 21 s (bands at 244 k-points) to 30 s (bands at 320 k-points) on 16 vCPUs (AMD EPYC), summing to 2.0 min.", "BoltzTraP2, band interpolation and Boltzmann transport, 4 runs (8 atoms, 7 bands): from 4 s (99 irreducible k-points) to 9 s (684 irreducible k-points) on 4 vCPUs, summing to 23 s.", "Together these used 38 vCPU-minutes."]}}